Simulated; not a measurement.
{"formula": "Ti5TaNb2", "space_group": "Cm", "property": "relaxed structure and formation energy", "method": {"name": "r²SCAN", "program": "dft", "known_error": "On alloys and other crystals with few anions or none in our tests, it missed measured formation enthalpies by 0.05 eV per atom and volumes by 1.5% on average. Its competing phases and elements may have used any of our builds. Put on one zero, their energies agreed within 0.13 meV per atom in nine of ten, but about one magnetic run in fifty ended in another state."}, "notes": ["The values with spin–orbit coupling rest on a further run, with no atom moved. All the others leave it out.", "The hull is built from a list of measured and predicted phases of these elements, in the same method. Most of those were relaxed by a learned potential and then loosely by DFT, which in a few left the potential's cell as it was.", "In our tests the cohesive energies of 22 transition metals missed by 0.4 eV per atom on average, and a compound carries its elements' errors in proportion.", "The states at the Fermi level are averaged over about 0.1 eV.", "A label such as Ti1 counts that element's sites, in the structure's order.", "The formation energy is relative to ω-Ti (lower in r²SCAN than its usual form), bcc Ta and bcc Nb.", "Our list of phases has no other structure of this formula, so none was compared."], "structure": {"cell": {"a": 8.789, "b": 6.719, "c": 6.426, "beta": 132.47}, "sites": [["Ti", "2a", 0, 0, 0], ["Ti", "4b", 0.2018, 0.2518, 0.9052], ["Ti", "4b", 0.2447, 0.2526, 0.4882], ["Ta", "2a", 0.4516, 0, 0.4028], ["Nb", "2a", 0.4889, 0, 0.9849], ["Nb", "2a", 0.9596, 0, 0.4133]], "relaxed_in": "r²SCAN", "before_relaxation": {"source": "a calculated one from the Alexandria database", "space_group": "Cm", "cell": {"a": 8.894, "b": 6.648, "c": 6.469, "beta": 132.85}, "sites": [["Ti", "2a", 0, 0, 0], ["Ti", "4b", 0.2039, 0.2519, 0.9109], ["Ti", "4b", 0.2444, 0.2533, 0.4891], ["Ta", "2a", 0.4515, 0, 0.4082], ["Nb", "2a", 0.4882, 0, 0.9846], ["Nb", "2a", 0.9619, 0, 0.4169]]}}, "values": {"formation_energy_eV_per_atom": 0.09, "energy_above_hull_meV_per_atom": 92, "cohesive_energy_eV_per_atom": 5.44, "band_gap_eV": 0.0, "states_at_fermi_level_per_eV_per_atom": 1.21, "unenhanced_sommerfeld_coefficient_mJ_per_K2_per_mol_of_atoms": 2.86, "density_g_per_cm3": 7.19, "volume_Å3_per_atom": 17.5, "magnetic_order": "none", "formation_energy_with_spin_orbit_eV_per_atom": 0.088, "band_gap_with_spin_orbit_eV": 0.0, "states_at_fermi_level_with_spin_orbit_per_eV_per_atom": 1.22, "dimensions_of_bonding": 3, "is_polar": true, "nearest_neighbours_Å": {"Ti–Nb": 2.78, "Ti–Ta": 2.79, "Ti–Ti": 2.8}, "neighbours": {"Ti1": "8 Ti (4 at 2.80, 2 at 2.87 and 2 at 2.94 Å), 3 Nb (1 at 2.91 and 2 at 3.36 Å) and 1 Ta at 2.93 Å", "Ti2": "4 Nb at 2.78 to 2.93 Å, 6 Ti (4 at 2.80 to 2.96 and 2 at 3.34 to 3.38 Å) and 2 Ta at 2.90 and 2.91 Å", "Ti3": "4 Nb (2 at 2.79, 1 at 2.90 and 1 at 2.91 Å), 2 Ta at 2.79 and 2.80 Å and 6 Ti (4 at 2.87 to 2.96 and 2 at 3.33 to 3.39 Å)", "Ta": "9 Ti at 2.79 to 2.93 Å and 4 Nb (1 at 2.92, 2 at 3.36 and 1 at 3.53 Å)", "Nb1": "10 Ti (8 at 2.78 to 2.91 and 2 at 3.36 Å), 2 Ta at 2.92 and 3.53 Å and 2 Nb at 3.05 and 3.47 Å", "Nb2": "9 Ti at 2.79 to 2.93 Å, 2 Nb at 3.05 and 3.47 Å and 2 Ta at 3.36 Å"}, "lowest_mixture_of_other_formulas": [{"formula": "Ti", "share_of_atoms": 0.625}, {"formula": "Ta2Nb3", "space_group": "C2/m", "share_of_atoms": 0.257, "formation_energy_eV_per_atom": -0.005, "structure_is_by_analogy": true}, {"formula": "Ta3Nb13", "space_group": "Amm2", "share_of_atoms": 0.118, "formation_energy_eV_per_atom": -0.003, "structure_is_from": "Alexandria"}], "energy_above_that_mixture_meV_per_atom": 92}, "notes_on_the_results": {"notes": ["DFT reaches this structure both by itself and after a learned potential has taken the relaxation's first steps. No distortion of lower symmetry was looked for, except any that an order of spins or orbitals brings, so the crystal may be unstable against one.", "No lower state came from starting with parallel or opposed spins."]}, "run_times": {"relaxation_and_ground_state": ["The learned potential PET-MAD, first guess at the structure, which DFT may not use (8 atoms): 13 s on 4 vCPUs (AMD EPYC).", "r²SCAN single point, 16 runs (8 atoms): from 16 s (256 k-points, light settings) to 56 s (252 k-points, spin-polarised, light settings) on 4 vCPUs (AMD EPYC), summing to 12 min.", "r²SCAN single point, 6 runs: from 14 s (8 atoms, 648 k-points) to 38 s (16 atoms, 128 k-points, spin-polarised, light settings) on 16 vCPUs (AMD EPYC), summing to 2.5 min.", "r²SCAN relaxation, 4 runs (8 atoms): from 14 s (294 k-points, 2 steps) to 31 s (294 k-points, 13 steps) on 16 vCPUs (AMD EPYC), summing to 76 s.", "r²SCAN single point with band energies (8 atoms, 7×7×7 k-mesh, bands at 453 k-points): 26 s on 16 vCPUs (AMD EPYC).", "r²SCAN single point with density of states (8 atoms, 144 k-points, 1,152-point k-mesh for the density of states): 13 s on 16 vCPUs (AMD EPYC).", "r²SCAN+SOC single point with density of states (8 atoms, 144 k-points, 1,152-point k-mesh for the density of states): 44 s on 16 vCPUs (AMD EPYC).", "Together these used 2.2 vCPU-hours."]}}